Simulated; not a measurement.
{"formula": "GdRu2", "space_group": "P6_3/mmc", "property": "relaxed structure and ground state", "method": {"name": "revPBE+D3", "program": "dft", "in_general": "The crystal is relaxed with density functional theory in a plane-wave PAW code, using revPBE+D3, with spin. That is revPBE, a GGA functional, with the D3(BJ) correction for dispersion forces. DFT starts from a learned potential's guess (PET-MAD or PET-OMat) where that lies near the starting structure, and from the starting structure too where the guess goes far. A few collinear magnetic orders are tried wherever a moment survives, and the relaxation keeps the starting symmetry unless such an order lowers it. All this is at 0 K, for perfectly ordered crystals, without zero-point energy, spin–orbit coupling or a Hubbard U."}, "values": {"volume_Å3_per_atom": 17.27, "density_g_per_cm3": 11.52, "formation_energy_eV_per_atom": -0.257, "band_gap_eV": 0.0, "magnetic_order": "ferromagnetic", "net_spin_moment_μB_per_formula_unit": 6.81, "largest_atomic_spin_moment_μB": 6.98}, "structure": {"cell": {"a": 5.21, "c": 8.816}, "sites": [["Gd", "4f", "1/3", "2/3", 0.0666], ["Ru", "2a", 0, 0, 0], ["Ru", "6h", 0.8297, 0.6594, 0.25]], "relaxed_in": "revPBE+D3", "starting_structure": "a calculated one from the Open Quantum Materials Database", "before_relaxation": {"space_group": "P6_3/mmc", "cell": {"a": 5.271, "c": 8.945}, "sites": [["Gd", "4f", "1/3", "2/3", 0.0667], ["Ru", "2a", 0, 0, 0], ["Ru", "6h", 0.8298, 0.6596, 0.25]]}}, "notes_on_the_results": {"notes": ["Relaxed GdRu₂: space group P6_3/mmc, 12 atoms in the primitive cell, 17.27 Å³ per atom, 11.52 g/cm³", "Neighbours: Gd has 12 Ru (3 at 3.06, 6 at 3.07 and 3 at 3.16 Å) and 4 Gd at 3.23 Å. Ru1 has 6 Ru at 2.69 Å and 6 Gd at 3.06 Å [icosahedron]. Ru2 has 6 Ru (2 at 2.55, 2 at 2.66 and 2 at 2.69 Å) and 6 Gd (4 at 3.07 and 2 at 3.16 Å) [icosahedron].", "Formation energy: −0.257 eV per atom, from hcp Gd (space group P6_3/mmc, antiferromagnetic in revPBE+D3, unlike the real metal) and hcp Ru (space group P6_3/mmc).", "Magnetism: ferromagnetic, with a net moment of 6.81 μB per formula unit (μ₀M = 1.533 T). The moments within atomic spheres, whose radii are about 0.4 of each atom's shortest bond and so grow with it, are Gd 6.98, Ru1 −0.12, Ru2 −0.15 μB.", "This is the lowest state found from nine collinear starts. On the structure relaxed from parallel spins, rougher runs with fewer k-points give the states these energies in meV per Gd, by the share of Gd–Gd pairs that are opposed: parallel, 0; 3/4 at 3.23 Å, none at 5.21 Å and none at 5.58 Å, +5.7; 3/4 at 3.23 Å, 2/3 at 5.21 Å and all at 5.58 Å, +9.2; half at 3.23 Å, 2/3 at 5.21 Å and all at 5.58 Å, +9.6; all at 3.23 Å, none at 5.21 Å and all at 5.58 Å, +14.9. With each relaxed and with the full k-points, the best other state lies 6.5 meV per Gd higher. The list leaves out further states, from +10.0 up.", "Band gap (revPBE+D3): none, so it is a metal. The density of states at the Fermi level, averaged over about 0.1 eV, is 1.07 per eV per atom. Its spin polarisation is 11%, in favour of the majority spin."]}, "run_times": {"this_calculation": ["revPBE+D3 single point, 8 runs (12 atoms, spin-polarised): from 10 s (75 k-points) to 3.0 min (600 k-points) on 4 vCPUs, summing to 5.2 min.", "revPBE+D3 single point, 5 runs (spin-polarised, light settings): from 16 s to 69 s (both of those: 24 atoms, 96 k-points) on 16 vCPUs, summing to 2.9 min.", "revPBE+D3 relaxation, 2 runs (12 atoms, spin-polarised): 20 s (600 k-points, 4 steps) and 21 s (245 k-points, 5 steps) on 16 vCPUs.", "revPBE+D3 single point with band energies (12 atoms, 600 k-points, bands at 125 k-points, spin-polarised): 32 s on 16 vCPUs (Intel Xeon).", "s-dftd3, D3 dispersion energies at several volumes (12 atoms): 1 s on 4 vCPUs (AMD EPYC).", "Together these used 87 vCPU-minutes."]}}